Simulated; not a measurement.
{"formula": "Ti2Pt3Zn", "space_group": "C2/m", "property": "magnetic moments under pressure", "method": {"name": "r²SCAN, from cells of slightly less and more volume with the shape and atoms relaxed, at 0 K", "program": "dft", "known_error": "In our tests of r²SCAN on three strongly magnetic metals, the net moment's fall with pressure was within 12% of the measured one in two of them, but three times too small in YFe₂, and in 29 crystals whose d ln m/d ln V was 1 or more, another meta-GGA found no magnetic order in half, and typically differed by a factor of two in the rest."}, "notes": ["The values leave out spin–orbit coupling.", "The remaining notes are on the crystal's structure and ground state.", "r²SCAN can give a metal moments that are too large, or that the real one lacks, and can choose the wrong order."], "values": {"log_moment_slope_with_log_volume": 0.87, "hydrostatic_bulk_modulus_GPa": 209}, "structure": {"cell": {"a": 8.557, "b": 3.954, "c": 10.999, "beta": 105.76}, "sites": [["Ti", "2a", 0, 0, 0], ["Ti", "2c", 0, 0, 0.5], ["Ti", "4i", 0.3349, 0, 0.331], ["Pt", "4i", 0.0039, 0, 0.2478], ["Pt", "4i", 0.3333, 0, 0.5831], ["Pt", "4i", 0.335, 0, 0.0813], ["Zn", "4i", 0.3311, 0, 0.8322]], "relaxed_in": "r²SCAN", "starting_structure": "a calculated one from the Alexandria database"}, "ground_state": {"method": "r²SCAN", "program": "dft", "energy_above_hull_meV_per_atom": 26, "magnetic_order": "antiferromagnetic"}, "notes_on_the_results": {"notes": ["With 2% less and more volume (steps of 0.02 in ln V), and the shape and atoms relaxed, in the same magnetic order, the pressure changes by +4.39 and −3.98 GPa, which is a bulk modulus of 209 GPa. Each 1% of volume changes a by 0.31%, b by 0.34% and c by 0.34%, and the angles too.", "The integral of the spin density's size, which is 0.16 μB per atom, changes by −1.64% when squeezed and by +1.84% when stretched, so d ln m/d ln V is 0.87."]}, "run_times": {"this_property": ["r²SCAN relaxation in a fixed cell, 7 runs (24 atoms, 270 k-points, spin-polarised): from 84 s (2 steps) to 3.0 min (3 steps) on 16 vCPUs (Intel Xeon), summing to 15 min."]}}